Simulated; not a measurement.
{"title": "A matched pair for the selective deposition of Mo: MoF₆, with no inhibitor, on NiAl(110) and on Si₃N₄", "precursor": "MoF₆ [molybdenum hexafluoride]", "co-reactant": "H₂ [hydrogen]", "series": ["Selective deposition: MoF₆ [molybdenum hexafluoride], with no inhibitor, on two surfaces. The first is each member in turn, and the second is amorphous Si₃N₄ with 4.3 NH₂ and 4.3 NH per nm²"], "method": "Plane-wave PAW DFT, on periodic slabs. Learned potentials quenched any glass and proposed the poses and paths, and r²SCAN+rVV10 refined the lowest, so it gives the structures, bond lengths and charges. The other functionals' energies are single points on those structures, with hybrids only where the slab has a gap. A lower pose or path may exist, and only a few sorts of first reaction were searched.", "known_errors": "Such calculations failed our test of whether they predict a measured selectivity. A kinetic rule, which we fixed beforehand, turned their energies into a call of growth on one surface, on the other, or with no selectivity. It was right for 22 of 50 published cases (44%), where always saying “no selectivity” is right for 25. Of the 25 selective cases it got 6 and had 3 backwards, and it called 9 of the other 25 selective. Where all the functionals agreed it was right for 19 of 38. On 24 further cases it got 11, as does that same guess. This tests the slabs, the energies and that rule together, and says nothing of any one energy's accuracy. The simpler comparisons of rates that are given here weren't tested themselves, and neither they nor the methods' agreement should be read as a forecast of whether or where a film grows. Each surface is one small, ideal patch, which is taken to stay as it is. A rate is that of the most reactive site that was found, however scarce, so a face with few such sites can seem as reactive as one with many. Steps, grain boundaries, dirt, later reactions, the precursor's decomposition in the gas and the growth of nuclei are left out, so a ratio of first steps' rates isn't a film's selectivity. This method's transition states missed our check against measurements: r²SCAN+rVV10 put 18 of 19, mostly of small molecules on silicon and metals, lower against the gas than experiments do, and was off by 0.38 eV on average (76% of their mean size, or 3.7 decades in a rate at 250 °C), and rev-vdW-DF2 by 0.30 eV (59%). A second check judged r²SCAN+rVV10's mean errors by pass marks that we fixed beforehand. Its measurements are mostly of small molecules, and its desorptions mostly of weakly bound ones, near 200 K. The 55 free-energy barriers to desorption from metals were 22% off, mostly too high, which passes, but is no better than guessing one value for all (rev-vdW-DF2 was 30% off, mostly too low, and misses). Without Au and Ag r²SCAN+rVV10's error is 32%, which would miss. The 31 on bare oxides and graphite were 18% off, which passes (rev-vdW-DF2 was 29% off, and misses). The 20 prefactors of desorption were 1.5 decades off, mostly too high, which only just passes, but is no better than guessing one value for all. The 16 free-energy barriers to a first reaction on metals were 26% off, mostly too low, which misses (rev-vdW-DF2 was 26% off, mostly too low, and misses). The 14 free-energy barriers to a layer's decomposition on metals were 51% off, mostly too high, which misses, and is no better than guessing one value for all (rev-vdW-DF2 was 50% off, and misses). The worst was four times too high, in a perfect layer that left its fragments no free site, and 3 more layers gave no value. The 10 chances that a precursor reacts at a collision were 4.2 decades off, too high in 8, which misses, and is no better than guessing one value for all (rev-vdW-DF2 was 4.0 decades off, too high in 8, and misses). About half of those references are our estimates from the dose that saturates a face, whereas the calculation is for its best site. The 12 chances that H₂ or CH₄ reacts at a collision with a metal were 1.6 decades off, too high in 12, which passes (rev-vdW-DF2 was 1.0 decades off, too high in 10, and passes). The 43 full layers' densities were 27% off, which misses. On metals the outcome was right for 42 of 43 molecules that react on heating, and 18 of 27 that leave whole, which misses. Another 5 of its slowest cases hadn't ended. No rate was checked for a precursor of Mo, Ru or Hf, on a native oxide, or for any precursor on a layer. The Si₃N₄ slab isn't in its lowest form. The values here count from the slab as it was prepared, unless they say otherwise.", "definitions": "Energies are electronic ones, in eV, with no zero-point term. A binding energy, a top and a reaction energy count from the surface and the molecule apart, and are negative where they lie lower. A reaction's top is its highest saddle, or what stands in for one, and its products may lie higher still. Its barrier is that top above the whole molecule's bound state, as it's given. No barrier was searched between that state and the gas or a path's start, so the desorption barrier is taken as the binding's size. A reaction's values are those of the site where its path was followed, and its product may lie lower at another. A table of the fastest reaction's rates takes each method's own fastest at each temperature. A star marks what is bound to the surface, and ·H a molecule or ligand that has taken up a hydrogen.", "rates": {"about": "Rates are by transition-state theory, from each named method's energies on r²SCAN+rVV10's structures, with a value for each temperature. The spread is the range of the methods' logarithms. rev-vdW-DF2 and optB88-vdW are close kin, so their agreement shows little. Gases are ideal, with their translation, rigid rotation, symmetry number and spin. Calculated vibrations are r²SCAN+rVV10's harmonic ones, of the whole molecule and of the surface's light atoms that it engages. A small imaginary one counts as real, and any under 50 cm⁻¹ is raised to that. Estimated vibrations come from a rule of ours, which turns a gas's rigid motions into soft vibrations and is fitted to calculated ones, so their prefactors are only typical ones. On 919 calculated states, most of them outside that fit, it misses the free energy's thermal part by 12% on average (about 13-fold in a rate at 280 °C), and by far more with bulky ligands, so it's shifted to match a like calculated state where there is one. Every site is taken to cover 0.2 nm², to match the calculated one, to ignore its neighbours and to trap each molecule that strikes it while it's empty. Desorption follows from that by detailed balance. “At once” marks a constant over kT/h, about 10¹³ s⁻¹, where this theory fails and no spread is given. A reaction's rate is how fast an unreacted site is converted for good, if that were its only reaction. A product can fall back until its by-product leaves, or until a further step uses it up, which is assumed to take a second. Only the time that a site spends unreacted is counted, so a rate can exceed that step's. An H atom that splits off an arriving molecule on a metal is assumed not to return. The rate includes the wait for a molecule, so it can't exceed the collisions, and methods that all reach that limit may still differ on the barrier. Tunnelling, other conformers and a weakly bound molecule's free gliding are left out, so the spread isn't the whole error. These are single steps on an ideal face, and not rates of growth.", "celsius": [250, 400, 550], "pressures_Pa": {"precursor": 10, "co-reactant": 100}}, "surfaces": {"NiAl(110)": {"is": "bare NiAl(110)", "work_function_eV": {"r²SCAN+rVV10": 4.87}}, "Si₃N₄": {"is": "amorphous Si₃N₄ with 4.3 NH₂ and 4.3 NH per nm²", "note": "This is one patch of 1.2 nm² of one glass, whose sites differ from each other and from other patches'. Its top has tetrahedra that share an edge, which may be unusually reactive.", "slab's_band_edges_from_the_vacuum_eV": {"r²SCAN+rVV10": {"highest_filled": -4.53, "lowest_empty": -0.76}, "HSE06-D3(BJ)": {"highest_filled": -5.15, "lowest_empty": -0.75}}}}, "precursor_on_the_clean_surfaces": {"NiAl(110)": {"cell": "0.92 nm², 64 atoms before the gas, 3×3 k-points and 570 eV", "doubts": ["Some of these results are doubtful; see the notes after them."], "whole_molecule": {"held_by": "4 bonds between its F and the face's Al, 1 bond between its Mo and the face's Ni and 2 bonds between its Mo and the face's Al", "shortest_distances_Å": {"its F to the face's Al": 1.78, "its Mo to the face's Ni": 2.45, "its Mo to the face's Al": 3.04}, "its_most_stretched_bond": "Mo–F, by 21%", "bader_charge_of_the_bound_molecule_e": -2.19, "binding_energy_eV": {"r²SCAN+rVV10": -3.24, "rev-vdW-DF2": -2.56, "optB88-vdW": -2.85, "spread": "0.68 eV (21%)"}, "vibrations": "calculated", "desorption": {"log10_prefactor_per_second_at_400_C": 16.8, "log10_rate_constant_per_second": {"r²SCAN+rVV10": [-13.3, -6.5, -2.3], "rev-vdW-DF2": [-6.8, -1.5, 1.8], "optB88-vdW": [-9.5, -3.6, 0.1], "spread": [6.5, 5.0, 4.1]}}}, "fastest_reaction_by_r²SCAN+rVV10_at_400_C": {"equation": "MoF₆ → MoF₅* + F*", "doubts": ["Some of these results are doubtful; see the notes after them."], "sort": "scission of its Mo–F bond", "lengths_at_its_top_Å": {"Mo–F, parting": 2.49}, "bader_charge_of_the_gas's_atoms_at_its_end_e": -2.93, "barrier_eV": {"r²SCAN+rVV10": 0.04, "rev-vdW-DF2": 0.04, "optB88-vdW": 0.03, "spread": "0.01 eV"}, "reaction_energy_eV": {"r²SCAN+rVV10": -3.77, "rev-vdW-DF2": -2.95, "optB88-vdW": -3.31, "spread": "0.82 eV (22%)"}, "vibrations": "calculated", "log10_prefactor_per_second_at_400_C": 12.9, "notes_on_the_results": {"doubts": ["Another proposed path, which might be lower, came to nothing in DFT.", "One of its bonds parts where no saddle was located, so its saddle is that of another stage.", "Its reaction energy is that of a lower form of the product, to which no way was calculated."]}}, "notes_on_the_results": {"doubts": ["The bound molecule has a bond far longer than in the gas (Mo–F, by 21%), so it's only loosely called whole."]}}, "Si₃N₄": {"cell": "1.16 nm², 105 atoms before the gas, 1×1 k-points and 570 eV", "whole_molecule": {"held_by": "1 bond between its Mo and the face's N and 4 hydrogen bonds between its F and the face's H", "shortest_distances_Å": {"its Mo to the face's N": 2.32, "its F to the face's H": 2.12}, "bader_charge_of_the_bound_molecule_e": -0.38, "binding_energy_eV": {"r²SCAN+rVV10": -1.23, "rev-vdW-DF2": -0.95, "optB88-vdW": -1.14, "HSE06-D3(BJ)": -1.15, "spread": "0.28 eV (23%)"}, "vibrations": "calculated", "desorption": {"log10_prefactor_per_second_at_400_C": 17.3, "log10_rate_constant_per_second": {"r²SCAN+rVV10": [7.0, 9.3, 10.8], "rev-vdW-DF2": [9.7, 11.4, 12.5], "optB88-vdW": [7.9, 10.0, 11.3], "HSE06-D3(BJ)": [7.8, 9.9, 11.3], "spread": [2.7, 2.1, 1.7]}}}, "fastest_reaction_by_r²SCAN+rVV10_at_400_C": {"equation": "N–H* + MoF₆ → N–MoF₅* + HF", "doubts": ["Some of these results are doubtful; see the notes after them."], "sort": "exchange of its F with the face's N–H", "lengths_at_its_top_Å": {"N–H, parting": 1.43, "Mo–F, parting": 1.9, "Mo–N, forming": 2.2}, "barrier_eV": {"r²SCAN+rVV10": 0.59, "rev-vdW-DF2": 0.58, "optB88-vdW": 0.62, "HSE06-D3(BJ)": 0.6, "spread": "0.04 eV (7%)"}, "reaction_energy_with_the_by_product_in_the_gas_eV": {"r²SCAN+rVV10": -0.37, "rev-vdW-DF2": -0.33, "optB88-vdW": -0.47, "HSE06-D3(BJ)": -0.64, "spread": "0.31 eV (84%)"}, "desorption_barrier_of_the_by_product_eV": {"r²SCAN+rVV10": 0.44, "rev-vdW-DF2": 0.39, "optB88-vdW": 0.44, "HSE06-D3(BJ)": 0.35, "spread": "0.09 eV (20%)"}, "vibrations": "calculated", "log10_prefactor_per_second_at_400_C": 12.1, "notes_on_the_results": {"doubts": ["Another proposed path, which might be lower, came to nothing in DFT."]}}, "other_reactions": [{"equation": "MoF₆ → MoF₅* + F*, opening one of the face's Si–N bonds", "r²SCAN+rVV10": {"reaction_energy_eV": -1.85}, "notes_on_the_results": {"doubts": ["At 400 °C its product mostly falls back."]}}]}}, "co_reactant_on_the_clean_surface": {"NiAl(110)": {"cell": "0.92 nm², 64 atoms before the gas, 3×3 k-points and 510 eV", "whole_molecule": {"held_by": "2 bonds between its H and the face's Ni", "shortest_distances_Å": {"its H to the face's Ni": 1.59}, "its_most_stretched_bond": "H–H, by 18%", "bader_charge_of_the_bound_molecule_e": -0.07, "binding_energy_eV": {"r²SCAN+rVV10": -0.08, "rev-vdW-DF2": 0.09, "optB88-vdW": 0.17, "spread": "0.25 eV"}, "vibrations": "calculated", "desorption": {"log10_rate_constant_per_second": {"r²SCAN+rVV10": ["at once", "at once", "at once"], "rev-vdW-DF2": ["at once", "at once", "at once"], "optB88-vdW": ["at once", "at once", "at once"]}}}, "fastest_reaction_by_r²SCAN+rVV10_at_400_C": {"equation": "H₂ → H* + H*", "doubts": ["Some of these results are doubtful; see the notes after them."], "sort": "scission of its H–H bond", "lengths_at_its_top_Å": {"H–H, parting": 1.21}, "bader_charge_of_the_gas's_atoms_at_its_end_e": -0.9, "barrier_eV": {"r²SCAN+rVV10": 0.07, "rev-vdW-DF2": 0.11, "optB88-vdW": 0.14, "spread": "0.07 eV"}, "top_eV": {"r²SCAN+rVV10": -0.01, "rev-vdW-DF2": 0.2, "optB88-vdW": 0.31, "spread": "0.32 eV"}, "reaction_energy_eV": {"r²SCAN+rVV10": -0.85, "rev-vdW-DF2": -0.57, "optB88-vdW": -0.46, "spread": "0.39 eV (46%)"}, "vibrations": "calculated", "log10_prefactor_per_second_at_400_C": 13.0, "notes_on_the_results": {"doubts": ["By r²SCAN+rVV10 at 400 °C its H could return within a second, so its rate holds only if that H is carried off.", "Its reaction energy is that of a lower form of the product, to which no way was calculated."]}}, "log10_rate_of_the_fastest_reaction_per_site_per_second": {"r²SCAN+rVV10": [4.6, 4.6, 4.6], "rev-vdW-DF2": [2.5, 3.0, 3.3], "optB88-vdW": [1.5, 2.1, 2.6], "spread": [3.1, 2.5, 2.0]}}}, "co_reactant_on_what_the_precursor_leaves_at_250_C": {"Si₃N₄": {"the_fragment": "It's the product of N–H* + MoF₆ → N–MoF₅* + HF. The fragment is taken as given. By r²SCAN+rVV10 at 250 °C and 10 Pa it forms at 10^4.0 s⁻¹ for each site. That first reaction has doubts of its own. An atom that is called the face's may be the fragment's.", "cell": "1.16 nm², 110 atoms before the gas, 1×1 k-points and 570 eV", "whole_molecule": {"held_by": "no bond or hydrogen bond, going by distances", "shortest_distances_Å": {"its H to the face's Si": 3.14}, "bader_charge_of_the_bound_molecule_e": 0.0, "binding_energy_eV": {"r²SCAN+rVV10": -0.08, "rev-vdW-DF2": -0.09, "optB88-vdW": -0.11, "HSE06-D3(BJ)": -0.1, "spread": "0.03 eV"}, "vibrations": "calculated", "desorption": {"log10_prefactor_per_second_at_400_C": 12.4, "log10_rate_constant_per_second": {"r²SCAN+rVV10": [12.7, 12.6, 12.6], "rev-vdW-DF2": [12.6, 12.6, 12.5], "optB88-vdW": [12.4, 12.4, 12.4], "HSE06-D3(BJ)": [12.5, 12.5, 12.4], "spread": [0.3, 0.2, 0.2]}}}, "fastest_reaction_by_r²SCAN+rVV10_at_400_C": {"equation": "MoF₅* + H₂ → MoHF₄* + HF", "doubts": ["Some of these results are doubtful; see the notes after them."], "sort": "transfer of its hydrogen to the fragment's F", "lengths_at_its_top_Å": {"H–H, parting": 2.05, "Mo–F, parting": 3.18, "Mo–H, forming": 1.65}, "barrier_eV": {"r²SCAN+rVV10": 0.89, "rev-vdW-DF2": 0.95, "optB88-vdW": 1.01, "HSE06-D3(BJ)": 0.98, "spread": "0.12 eV (13%)"}, "top_eV": {"r²SCAN+rVV10": 0.81, "rev-vdW-DF2": 0.86, "optB88-vdW": 0.9, "HSE06-D3(BJ)": 0.88, "spread": "0.09 eV (11%)"}, "reaction_energy_with_the_by_product_in_the_gas_eV": {"r²SCAN+rVV10": 1.25, "rev-vdW-DF2": 1.23, "optB88-vdW": 1.31, "HSE06-D3(BJ)": 0.86, "spread": "0.45 eV (36%)"}, "the_same_with_the_product_settled_to_a_lower_form_which_the_rates_do_not_use_eV": {"r²SCAN+rVV10": 1.02, "rev-vdW-DF2": 0.99, "optB88-vdW": 1.09, "HSE06-D3(BJ)": 0.54, "spread": "0.55 eV (54%)"}, "desorption_barrier_of_the_by_product_eV": {"r²SCAN+rVV10": 0.64, "rev-vdW-DF2": 0.59, "optB88-vdW": 0.63, "HSE06-D3(BJ)": 0.6, "spread": "0.05 eV (8%)"}, "vibrations": "calculated", "log10_prefactor_per_second_at_400_C": 9.0, "notes_on_the_results": {"doubts": ["Its saddle is very loose, or another motion's."]}}, "log10_rate_of_the_fastest_reaction_per_site_per_second": {"r²SCAN+rVV10": [-6.8, -4.6, -3.3], "rev-vdW-DF2": [-7.2, -5.0, -3.6], "optB88-vdW": [-7.6, -5.2, -3.8], "HSE06-D3(BJ)": [-7.3, -5.1, -3.7], "spread": [0.8, 0.6, 0.5]}}}, "comparison": {"about": "These are calculated steps on ideal slabs, and no forecast of whether or where a film grows, even where the methods agree. A rule that we built on such steps called 22 of 50 published cases of selective deposition rightly (44%), where always saying “no selectivity” gets 25. What follows comes from the same states as the rates above. The precursor's uptake is how often an empty site gains it for at least a second. Where the bound molecule stays that long, every collision is assumed to count, less any that a calculated saddle before that state turns back. Otherwise it's the collisions times the chance of its likeliest reaction that leaves its central atom there. It has a range where a product can fall back or carry that atom off, or where the whole molecule, if it ignored its neighbours, would fill most sites but leaves within a second, as the further step that uses that state up takes a second or no time. Where r²SCAN+rVV10 has a by-product leave within that second, its calculated exit is the further step, and gives no range.", "log10_of_the_precursor's_uptake_on_NiAl(110)_over_that_on_Si₃N₄": {"r²SCAN+rVV10": [0.2, 1.0, 1.7], "rev-vdW-DF2": [2.2, 2.9, 3.3], "optB88-vdW": [0.5, 1.8, "1.4 to 2.4"], "spread": [2.0, 1.9, 1.9]}, "at_400_C": "By r²SCAN+rVV10, on NiAl(110) the precursor binds by 3.2 eV and stays, and is assumed to be taken up at every collision, which is an upper limit, as any barrier on its way in is left out. On NiAl(110) its bound state already has a bond far longer than in the gas, and so is partly reacted. On Si₃N₄ the precursor is taken up by reacting (N–H* + MoF₆ → N–MoF₅* + HF), at about 10^3 s⁻¹. Its calculated uptake is at least tenfold faster on NiAl(110) by all 3 methods. It's over 1 s⁻¹ on both by all 3 methods."}, "run_times": {"about": "Measured hours of all the calculations that this pair draws on, most of which other records share. A card is a GPU.", "programs": ["dft", "dft", "PET-MAD-S 1.6.0", "simple-dftd3 1.7"], "r²SCAN+rVV10": {"core_hours": 689.65}, "rev-vdW-DF2": {"core_hours": 27.6}, "optB88-vdW": {"core_hours": 23.28}, "HSE06-D3(BJ)": {"core_hours": 2.89, "card_hours": 0.09}, "searches, and other runs": {"core_hours": 134.35, "card_hours": 0.1}}}